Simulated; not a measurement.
{"formula": "FeCo5Al4", "space_group": "P4/mmm", "property": "plasma frequency and Fermi velocity", "method": {"name": "r²SCAN", "program": "The DFT code and BoltzTraP2 26.3.1", "known_error": "In our tests on 28 metals, its plasma frequencies missed the measured ones by 13% in the median and were mostly too high, most of all in the magnets Fe and FeSn, at 1.7 and 2.6 times the measured."}, "notes": ["BoltzTraP2 interpolated the bands from 180 irreducible k-points. The sums over the Fermi surface are at 300 K, without spin–orbit coupling. The plasma frequency is Drude's, unscreened. All electrons are taken to have one mean free path λ, which isn't calculated. Correlations that make electrons heavier are left out.", "These are the figures of the magnetic order that is given, and can change much with that order.", "The remaining notes are on the crystal's structure and ground state.", "r²SCAN puts the magnetic metals Cr, Fe and Co too low in energy beside many of their compounds, so one that has been made can seem unstable, most of all where that element is among its competing phases.", "r²SCAN can give a metal moments that are too large, or that the real one lacks, and can choose the wrong order."], "values": {"plasma_frequency_eV": 3.68, "rms_fermi_velocity_1e5_m_per_s": 5.21, "resistivity_times_mean_free_path_1e-16_ohm_m2": 20.1, "lowest_plasma_frequency_eV": 2.89, "highest_plasma_frequency_eV": 4.02, "resistivity_times_mean_free_path_along_best_axis_1e-16_ohm_m2": 16.8, "resistivity_times_mean_free_path_along_worst_axis_1e-16_ohm_m2": 32.7, "spin_polarisation_of_current_percent": 46}, "structure": {"cell": {"a": 2.829, "c": 14.227}, "sites": [["Fe", "1a", 0, 0, 0], ["Co", "1d", 0.5, 0.5, 0.5], ["Co", "2h", 0.5, 0.5, 0.0969], ["Co", "2h", 0.5, 0.5, 0.301], ["Al", "2g", 0, 0, 0.1998], ["Al", "2g", 0, 0, 0.4007]], "relaxed_in": "r²SCAN", "starting_structure": "a calculated one from the Alexandria database"}, "ground_state": {"method": "r²SCAN", "program": "dft", "energy_above_hull_meV_per_atom": 16, "magnetic_order": "ferromagnetic"}, "notes_on_the_results": {"notes": ["The plasma frequency is 4.02 eV in the ab plane and 2.89 along c, with a root mean square of 3.68.", "The resistivity times λ is 16.8 × 10⁻¹⁶ Ω m² in the ab plane and 32.7 along c, with a harmonic mean of 20.1.", "The mean plasma frequency is 3.15 eV for the majority spin and 1.91 eV for the minority spin, which add in squares. In these sums the two spins have 0.16 and 0.05 states per eV and atom, with root-mean-square velocities of 5.12 and 5.49 × 10⁵ m/s. With one relaxation time, the current's spin polarisation is 46%, in favour of the majority spin."]}, "run_times": {"this_property": ["r²SCAN single point with band energies, 3 runs (10 atoms, 864 k-points, spin-polarised): from 13 s (bands at 84 k-points) to 17 s (bands at 320 k-points) on 16 vCPUs (AMD EPYC), summing to 45 s.", "BoltzTraP2, band interpolation and Boltzmann transport, 2 runs (10 atoms, 18 bands): 13 s (84 irreducible k-points) and 14 s (180 irreducible k-points) on 4 vCPUs (AMD EPYC).", "Together these used 14 vCPU-minutes."]}}